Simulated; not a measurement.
{"formula": "Rb3Sb", "space_group": "P6_3/mmc", "property": "spin–orbit splittings at the band edges", "method": {"name": "r²SCAN with spin–orbit coupling", "program": "dft", "known_error": "In our tests on 11 semiconductors with no atom heavier than tellurium, r²SCAN's split-off energies were typically 5% under the measured ones (in Carrier and Wei, arXiv:cond-mat/0403409), while its gaps are usually too narrow, and its spin splittings have had only one test against measurement (Sakano et al., arXiv:1205.3005)."}, "notes": ["The bands, and so the gap, were made self-consistent with spin–orbit coupling, with no atom moved.", "The crystal has an inversion, which with time reversal keeps every level twofold, so no band's spins are split."], "caution": "The crystal's structure or ground state is in some doubt; see the notes after the results.", "structure": {"cell": {"a": 6.306, "c": 11.124}, "sites": [["Rb", "2b", 0, 0, 0.25], ["Rb", "4f", "1/3", "2/3", 0.5837], ["Sb", "2c", "1/3", "2/3", 0.25]], "relaxed_in": "r²SCAN+rVV10", "starting_structure": "a calculated one from the Materials Project"}, "values": {"r²SCAN_gap_without_the_coupling_eV": 0.48, "r²SCAN_gap_with_the_coupling_eV": 0.45, "valence_top_at": "H", "conduction_bottom_at": "Γ", "valence_spin_splitting_meV": 0, "valence_spin_splitting_coefficient_α_eV_Å": 0, "conduction_spin_splitting_meV": 0, "conduction_spin_splitting_coefficient_α_eV_Å": 0}, "measured": ["Measured on Rb3Sb (cubic, Li3Bi type, Fm-3m): band gap 1.0 eV (p-type).", "Measured on Rb3Sb (β, Fm-3m): band gap 1.0 eV."], "ground_state": {"method": "r²SCAN+rVV10", "program": "dft", "energy_above_hull_meV_per_atom": 0, "magnetic_order": "none"}, "notes_on_the_results": {"notes": ["Without the coupling, neither edge is a threefold level that lies clear of the other bands, so no split-off energy is given.", "The remaining notes are on the crystal's structure and ground state.", "In r²SCAN+rVV10, a gap as narrow as this crystal's is often half the real one, or less."]}, "run_times": {"this_property": ["r²SCAN single point, 2 runs (8 atoms): 7 s (32 k-points) and 16 s (144 k-points) on 4 vCPUs (AMD EPYC).", "r²SCAN single point with band energies, 2 runs (8 atoms, 75 k-points): 15 s (bands at 39 k-points) and 23 s (bands at 56 k-points) on 4 vCPUs (AMD EPYC).", "r²SCAN+SOC single point with band energies (8 atoms, 75 k-points, with a search for the band edges over many further k-points): 9 s on 16 vCPUs (AMD EPYC).", "Together these used 6.5 vCPU-minutes."]}}